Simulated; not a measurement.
{"formula": "Ba2Sb2O7", "space_group": "Imma", "property": "Bader charges", "method": {"name": "r²SCAN, with Bader's analysis of the density", "program": "our DFT code", "known_error": "In our tests on over 100 crystals, our DFT code's and VASP's mean charges of an element differed by 0.01 e in the median, and by about 0.3 e at most, in perchlorates, where our DFT code's match a calculation with all the electrons."}, "notes": ["A Bader charge is not an oxidation state: in a salt it's usually smaller, and in an alloy it also counts how the atoms share the space.", "Our own script averages the atoms' charges, and gives any maximum of the density on a bond between two like atoms of a non-metal or metalloid to those atoms.", "The values leave out spin–orbit coupling.", "The remaining notes are on the crystal's structure and ground state.", "The gap in r²SCAN is typically 20 to 30% too narrow, by our tests."], "structure": {"cell": {"a": 7.689, "b": 10.618, "c": 7.989}, "sites": [["Ba", "4a", 0, 0, 0], ["Ba", "4c", 0.25, 0.25, 0.25], ["Sb", "4b", 0, 0, 0.5], ["Sb", "4d", 0.25, 0.25, 0.75], ["O", "4e", 0, 0.25, 0.8453], ["O", "8h", 0, 0.0881, 0.2927], ["O", "16j", 0.1964, 0.1197, 0.5763]], "relaxed_in": "r²SCAN", "starting_structure": "a calculated one from the Materials Project"}, "values": {"mean_charges_e": {"Ba": 1.61, "Sb": 3.05, "O": -1.33}, "mean_basin_volumes_Å3": {"Ba": 22.7, "Sb": 9.4, "O": 14.1}}, "ground_state": {"method": "r²SCAN", "program": "our DFT code", "energy_above_hull_meV_per_atom": 19, "magnetic_order": "none"}, "run_times": {"this_property": ["Our DFT code, r²SCAN single point with Bader charges (22 atoms, 5×5×5 k-mesh): 34 s on 4 vCPUs (AMD EPYC)."]}}